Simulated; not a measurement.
{"formula": "Mn(PO4)(OH)", "space_group": "P-1", "property": "orbital make-up of the electronic states", "method": {"name": "r²SCAN+U (U = 1.7 eV on Mn), with Löwdin's projections of the states", "program": "our DFT code", "known_error": "In our tests on eleven compounds of Cr to Ni, VASP's U, which acts on other orbitals than our DFT code's, gave the d states 1 to 9 points more of the valence edge, in one made the lowest empty state another band's, and moved the d states' centre up by up to 0.4 eV and the anion's p down by up to 0.6 in the five where those were compared, while another choice of orbitals often changes a share by 10 to 60% of itself."}, "notes": ["Our DFT code projects the states on free atoms' orbitals, made orthogonal by Löwdin's method, and our own script averages over energy, so counts and shares are approximate.", "A shell's centre is the mean energy of the middle 80% of its filled states, over all its element's atoms, and its marks are the means around their 10% and 90% points. Its count includes its share of the bonds, so a formally empty shell has one too.", "What a shell has below the lowest energy that is counted, as in the 2s bands of N, O and F, is left out, so its count can be short.", "Energies are from the valence-band top, and states are counted down to −12 eV. A shell may have gaps between its marks, so its centre is a mean and needn't be a level. Weight in a distant band can pull a mark far out, and the centre too.", "The U lowers the filled states of the shell that it acts on and raises the empty ones, so these figures depend on its size.", "The shares of the highest filled and the lowest empty state are means over any states that are degenerate with them. Those within 0.3 eV can differ, since a flatter band nearby can outweigh that state.", "The rest of the states lies in shells that aren't named, such as most elements' outer s, or in no orbital, as between the atoms. Most metals' empty p shells aren't projected on, so their neighbours' counts and shares take in part of that weight.", "The remaining notes are on the crystal's structure and ground state.", "In our tests on oxides, the gap in r²SCAN with a U missed measured ones by 0.5 eV on average, and was about as often too wide as too narrow.", "r²SCAN+U can choose the wrong magnetic order, or give one to a crystal that really has none."], "values": {"filled_shells": {"Mn 3d": {"electrons_per_atom": 4.7, "centre_eV": -4.27, "lower_mark_eV": -6.6, "upper_mark_eV": -1.4}, "H 1s": {"electrons_per_atom": 0.3, "centre_eV": -6.18, "lower_mark_eV": -7.3, "upper_mark_eV": -3.5}, "P 3p": {"electrons_per_atom": 1.0, "centre_eV": -5.26, "lower_mark_eV": -6.7, "upper_mark_eV": -2.2}, "O 2p": {"electrons_per_atom": 5.0, "centre_eV": -3.15, "lower_mark_eV": -6.8, "upper_mark_eV": -0.7}}, "shares_within_0.3_eV_of_the_valence_band_top_percent": {"O 2p": 93, "Mn 3d": 6, "the rest": 1}, "shares_within_0.3_eV_of_the_conduction_band_bottom_percent": {"Mn 3d": 57, "O 2p": 33, "the rest": 9}, "shares_of_the_highest_filled_state_percent": {"O 2p": 96, "Mn 3d": 3, "the rest": 1}, "shares_of_the_lowest_empty_state_percent": {"Mn 3d": 58, "O 2p": 31, "H 1s": 1, "P 3p": 1, "the rest": 10}, "other_spins_edge_below_the_valence_band_top_eV": 0.06, "other_spins_edge_above_the_conduction_band_bottom_eV": 1.11, "top_and_bottom_have_opposite_spins": false}, "structure": {"cell": {"a": 5.094, "b": 5.094, "c": 7.023, "alpha": 106.29, "beta": 107.32, "gamma": 100.7}, "sites": [["Mn", "1a", 0, 0, 0], ["Mn", "1b", 0, 0, 0.5], ["H", "2i", 0.3102, 0.9294, 0.3028], ["P", "2i", 0.3231, 0.6742, 0.7553], ["O", "2i", 0.1096, 0.6876, 0.8689], ["O", "2i", 0.1032, 0.9103, 0.2547], ["O", "2i", 0.2461, 0.3721, 0.5935], ["O", "2i", 0.3193, 0.8931, 0.6383], ["O", "2i", 0.3694, 0.2467, 0.0848]], "relaxed_in": "r²SCAN+U (U = 1.7 eV on Mn)", "starting_structure": "a calculated one from the Alexandria database"}, "ground_state": {"method": "r²SCAN+U", "program": "our DFT code", "energy_above_hull_meV_per_atom": 9, "magnetic_order": "ferromagnetic"}, "notes_on_the_results": {"notes": ["The remaining notes are on the crystal's structure and ground state.", "The gap depends on the magnetic order: on the k-points of the final runs in r²SCAN+U, an order with opposed spins at +1.1 meV per Mn has a gap about 0.3 eV wider than the given order's."]}, "run_times": {"this_property": ["Our DFT code, r²SCAN+U single point with density of states (16 atoms, 144 k-points, 1,296-point k-mesh for the density of states, spin-polarised): 1.8 min on 16 vCPUs (Intel Xeon)."]}}